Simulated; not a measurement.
{"formula": "NiMoO4", "space_group": "P2/c", "property": "core-level binding energy in X-ray photoemission", "of": {"line": "O 1s"}, "method": {"name": "HSE06 without the valence electrons' spin–orbit coupling, with a core electron taken out of one atom in a supercell of 96 atoms, and the valence electrons relaxed (ΔSCF)", "program": "dft", "known_error": "In our tests without moments, this calculation in HSE06 missed 25 measured lines of B to Ti by 0.45 eV on average, mostly on the low side."}, "notes": ["The spins were started in the crystal's antiferromagnetic order, but without its U.", "Counted from the valence band's top, an energy tells as much of that top as of the atom's charge, and a spectrum that is counted from the Fermi level would lie higher.", "The sites of O are numbered as the structure lists them, and a value without a site is the mean over its atoms.", "The energies are the calculation's own, with no measured line to set their scale. In the supercell, the DFT code's search for a lower state of the electrons was off. Satellites, vibrations and surfaces are left out.", "The remaining notes are on the crystal's structure and ground state.", "In our tests on oxides of divalent Mn or Ni, the gap in r²SCAN with a U was mostly too narrow, by up to 1.8 eV.", "r²SCAN+U can choose the wrong magnetic order, or give one to a crystal that really has none."], "structure": {"cell": {"a": 4.603, "b": 5.687, "c": 4.871, "beta": 90.77}, "sites": [["Ni", "2e", 0, 0.1611, 0.25], ["Mo", "2f", 0.5, 0.6862, 0.25], ["O", "4g", 0.2425, 0.122, 0.9056], ["O", "4g", 0.2798, 0.3922, 0.4341]], "relaxed_in": "r²SCAN+U (U = 2.4 eV on Ni and 2.7 eV on Mo)", "starting_structure": "a calculated one from the Materials Project"}, "values": {"binding_energy_from_the_valence_band_top_eV": 526.86, "binding_energy_from_the_valence_band_top_by_site_eV": {"O1": 527.12, "O2": 526.61}, "counted_from": "the valence band's top"}, "ground_state": {"method": "r²SCAN+U", "program": "dft", "energy_above_hull_meV_per_atom": 0, "magnetic_order": "antiferromagnetic"}, "notes_on_the_results": {"notes": ["The same calculation in plain r²SCAN gives a mean of 528.55 eV. Part of that difference is the core's own, and alike in all of the element's crystals.", "The hole leaves the supercell charged. The DFT code adds 0.33 eV for its periodic images, with the electrons' permittivity of 5.8 to 6.9 that it gives in PBEsol+U."]}, "run_times": {"this_property": ["HSE06 single point (24 atoms, 16 k-points, spin-polarised): 37 s on 16 vCPUs (AMD EPYC).", "PBEsol+U DFPT permittivity and Born charges with their ground state (24 atoms, 72 k-points, further k-points of its own for the field's response, spin-polarised): 83 s on 16 vCPUs (AMD EPYC).", "pydefect, image-charge correction: 2 s on 4 vCPUs (AMD EPYC).", "HSE06 ΔSCF core-level binding energy from a ground state and a core-hole run, 2 runs (96 atoms, 4 k-points, spin-polarised): 42 to 44 min each on 32 vCPUs (AMD EPYC).", "r²SCAN+U single point (24 atoms, 16 k-points, spin-polarised): 15 s on 4 vCPUs (AMD EPYC).", "r²SCAN single point (24 atoms, 16 k-points, spin-polarised): 15 s on 4 vCPUs (AMD EPYC).", "r²SCAN ΔSCF core-level binding energy from a ground state and a core-hole run, 2 runs (96 atoms, 4 k-points, spin-polarised): 3.1 to 4.1 min each on 16 vCPUs (AMD EPYC).", "Together these used 48 vCPU-hours."]}}